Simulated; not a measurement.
{"formula": "Ti3NiIr2Al3", "space_group": "P-62m", "property": "Mössbauer parameters", "of": {"nucleus": "193Ir"}, "method": {"name": "r²SCAN", "program": "dft", "known_error": "These runs use's own PAW data, which differ from the ground state's."}, "notes": ["Spin–orbit coupling is left out, which can move the gradients at and beside Ir. In our tests it moved some heavy elements' by next to nothing, and Bi's in Bi₂Se₃ by over half."], "structure": {"cell": {"a": 7.113, "c": 3.019}, "sites": [["Ti", "3f", 0.391, 0, 0], ["Ni", "1a", 0, 0, 0], ["Ir", "2d", "1/3", "2/3", 0.5], ["Al", "3g", 0.7368, 0, 0.5]], "relaxed_in": "r²SCAN", "starting_structure": "a calculated one from the Open Quantum Materials Database"}, "values": {"sites": {"Ir": {"isomer_shift_mm_per_s": 1.49, "quadrupole_splitting_mm_per_s": 4.31, "Vzz_1e21_V_per_m2": 27.9, "asymmetry": 0, "Vzz_axis": "along c"}}}, "ground_state": {"method": "r²SCAN", "program": "dft", "energy_above_hull_meV_per_atom": 21, "magnetic_order": "none"}, "notes_on_the_results": {"notes": ["The parameters are for atoms at rest. Velocities are for the γ ray of 73 keV. The splitting has the sign of eQVzz, for the ground level's tabulated quadrupole moment Q of +751 mb (Stone, IAEA, INDC(NDS)-0833, 2021).", "By Löwdin's projections in the DFT code, Ir's d orbitals hold 7.99 electrons, and dxy + dx²−y² − (dxz + dyz)/2 − dz² is +0.11, with z along the axis of Vzz. These counts move charge from anions to cations, so they compare only between sites with like neighbours, and to about 0.03 electron. A positive imbalance makes Vzz more positive, but uneven p orbitals, which aren't counted, often outweigh it.", "The isomer shift is against Ir metal, from the density at the nucleus by a straight line that is fitted to the measured shifts of 7 sites. So few sites make the known error itself unsure, and five of them are complex ions, which we calculated in salts of our own choice."]}, "run_times": {"this_property": ["r²SCAN single point with electric field gradients (9 atoms, 3,888 k-points): 3.0 min on 4 vCPUs (Intel Xeon).", "r²SCAN single point with electric field gradients on a coarser k-mesh as a check (9 atoms, 1,701 k-points): 45 s on 4 vCPUs (Intel Xeon).", "r²SCAN single point (9 atoms, 784 k-points): 25 s on 4 vCPUs (AMD EPYC).", "Together these used 17 vCPU-minutes."]}}